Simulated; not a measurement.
{"formula": "NaLiCaBr4", "space_group": "Imma", "property": "electric field gradients and quadrupole couplings", "method": {"name": "r²SCAN+rVV10", "program": "dft", "known_error": "In our tests on 74 crystals, 83 quadrupole couplings of various elements lay typically 10% from the measured ones, and within 25% four times in five, though small ones can be far off."}, "notes": ["The gradients are for atoms at rest. Vzz is the tensor's principal value of largest size. A coupling is the size of eQVzz/h, for the isotope's tabulated quadrupole moment Q (Stone, IAEA, INDC(NDS)-0833, 2021). A site's number counts its element's sites in the structure's order.", "The remaining notes are on the crystal's structure and ground state.", "The gap of a halide in r²SCAN+rVV10 is typically 25 to 35% too narrow, by our tests."], "caution": "Some of these results are doubtful; see the notes after them.", "values": {"sites": {"Na": {"Vzz_1e21_V_per_m2": 0.27, "asymmetry": 0.79, "isotope": "23Na", "quadrupole_coupling_size_MHz": 0.669, "highest_NQR_line_MHz": 0.368}, "Li": {"Vzz_1e21_V_per_m2": -0.04, "asymmetry": 0.77, "isotope": "7Li", "quadrupole_coupling_size_MHz": 0.038, "highest_NQR_line_MHz": 0.021}, "Ca": {"Vzz_1e21_V_per_m2": -0.96, "asymmetry": 0.1, "isotope": "43Ca", "quadrupole_coupling_size_MHz": 0.947, "highest_NQR_line_MHz": 0.203}, "Br1": {"Vzz_1e21_V_per_m2": 7.46, "asymmetry": 0.6, "Vzz_axis": "at 16° to its shortest bond (to Li)", "isotope": "79Br", "quadrupole_coupling_size_MHz": 55.7, "highest_NQR_line_MHz": 29.5}, "Br2": {"Vzz_1e21_V_per_m2": 6.35, "asymmetry": 0.96, "Vzz_axis": "at 13° to its shortest bond (to Li)", "isotope": "79Br", "quadrupole_coupling_size_MHz": 47.4, "highest_NQR_line_MHz": 27.1}}}, "structure": {"cell": {"a": 8.132, "b": 8.394, "c": 11.669}, "sites": [["Na", "4c", 0.25, 0.25, 0.25], ["Li", "4e", 0, 0.25, 0.6393], ["Ca", "4a", 0, 0, 0], ["Br", "8h", 0, 0.0036, 0.2451], ["Br", "8i", 0.2466, 0.25, 0.9985]], "relaxed_in": "r²SCAN+rVV10", "starting_structure": "a calculated one from the Alexandria database"}, "ground_state": {"method": "r²SCAN+rVV10", "program": "dft", "energy_above_hull_meV_per_atom": 12, "magnetic_order": "none"}, "notes_on_the_results": {"notes": ["By Löwdin's projections, Br1's p orbital along the axis of Vzz holds 1.86 electrons, and the two across it 1.90 each on average; Br2's p orbital along the axis of Vzz holds 1.84 electrons, and the two across it 1.87 each on average. These counts move charge from anions to cations, so they compare only between sites with like neighbours, and to about 0.03 electron. In our tests an imbalance of under 0.2 electron followed the gradient poorly.", "Where the asymmetry is near 1, Vzz's sign and axis say little."]}, "run_times": {"this_property": ["r²SCAN+rVV10 single point with electric field gradients (14 atoms, 5×5×5 k-mesh): 6 s on 16 vCPUs (AMD EPYC).", "r²SCAN+rVV10 single point (14 atoms, 5×5×5 k-mesh): 9 s on 16 vCPUs (AMD EPYC).", "Together these used 4.0 vCPU-minutes."]}}